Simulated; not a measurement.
{"molecule": "Zr(SiH3)4", "what": "The cross section and rate for the ionisation of tetrakis(silyl)zirconium by electrons, with its polarisability, in the gas", "formula": "H12Si4Zr", "ligands": {"SiH3": "silyl"}, "about": "Each species is calculated as one molecule in vacuum, in its lowest form found. Molecules are chosen to fill series, and some have never been made.", "series": ["The ions of M(SiH3)4, in the gas", "The ions of ZrX4, in the gas", "The ions of Zr(SiH3)₄₋ₙClₙ, in the gas", "The ions of Zr(SiH3)₄₋ₙ(NMe2)ₙ, in the gas", "The ions of Zr(SiH3)₄₋ₙ(OMe)ₙ, in the gas"], "method": {"structure": "The lowest form found of the neutral, a singlet, from starts that the learned potential OrbMol-v2 proposed. It was relaxed in ωB97X-D3(BJ), in PySCF.", "cross_section": "The binary-encounter-Bethe (BEB) model of Kim and Rudd (Phys. Rev. A 50, 3954), a formula with no fitted constant, on the binding and kinetic energies of Hartree–Fock orbitals from PySCF 2.15.1. Those are in def2-TZVP. The level with the largest share (97%) of the orbital that ωB97X-D3(BJ)'s ion lacks is moved to ωB97M-V's vertical ionisation energy, as is any that lies above that, and the others keep Hartree–Fock's energies, which are often too deep. The rates depend strongly on those levels, so they're rougher than the peak. It's the total over all the ions that a collision gives, but leaves out excitation followed by autoionisation. Orbitals of like energies are listed together. Atoms beyond Ne have that basis uncontracted, and SBKJC core potentials, after Huo and Kim (Chem. Phys. Lett. 319, 576). Ionisation from those cores is left out.", "on_G₀W₀'s_levels": "The same sum, on ωB97X-D3(BJ)'s orbitals in that basis, with their binding energies from PySCF's G₀W₀ (density-fitted, by analytic continuation), and with no level moved. Each estimates a band of the photoelectron spectrum, without spin–orbit coupling, though beyond about 20 eV a real band often breaks up into satellites. Levels that DFT puts deeper than 40 eV only keep DFT's energies, and are marked so. A level's make-up is Löwdin's, in the free atoms' orbitals.", "dipole_and_polarisability": "ωB97M-V without its VV10 term, in PySCF, with all electrons in x2c-TZVPPall and diffuse functions. The polarisability is the electronic part alone, from the dipole in small static fields."}, "checks_against_measurements": ["On 1 measured peak cross section of a transition metal's compound, BEB on Hartree–Fock's levels is off by 0.30 Å² (2.0%), but that is too few to judge. BEB on G₀W₀'s levels is off by 9.7%.", "The rates, and the cross sections away from the peak, aren't checked.", "On 23 measured first photoelectron bands of transition metals' compounds (mostly closed shells), G₀W₀ is off by a mean of 0.25 eV (2.6%) and at most 0.7 eV, which passes the limit of 5% that was set beforehand. Their deeper levels aren't checked.", "On 16 measured polarisabilities (of hydrides, halides, three metallocenes and OsO4), ωB97M-V is off by a mean of 0.31 Å³ (3.6%), which passes the limit of 6% that was set beforehand, as do its trends. It had no case like this one, so this counts as unchecked."], "vertical_ionisation_energy_eV": {"ωB97M-V": 8.96, "PBE0-D3(BJ)": 8.65, "r²SCAN-D4": 8.48, "B2GP-PLYP-D3(BJ)": 8.86, "CCSD(T)": 9.03}, "Hartree–Fock_orbitals_[binding_eV,kinetic_eV,electrons]": [[9.9, 19.7, 6, "moved to the ionisation energy"], [10.8, 12.8, 2], [13.1, 14.1, 16], [19.4, 8.9, 8], [42.6, 41.2, 6], [70.1, 27.8, 2]], "BEB_cross_section_Å²": {"10 eV": 0.709, "12 eV": 2.27, "15 eV": 5.89, "20 eV": 11.9, "30 eV": 19.4, "50 eV": 23.5, "70 eV": 23.3, "100 eV": 21.5, "200 eV": 15.8, "500 eV": 8.72, "1000 eV": 5.16}, "its_peak": {"eV": 58, "Å²": 23.6}, "BEB_rate_coefficient_for_Maxwellian_electrons_m³_per_s": {"kT = 2 eV": {"value": 1.2e-15, "with_the_methods'_highest_and_lowest_ionisation_energies": [1.1e-15, 1.5e-15]}, "kT = 3 eV": {"value": 8e-15, "with_the_methods'_highest_and_lowest_ionisation_energies": [7.8e-15, 9.5e-15]}, "kT = 5 eV": {"value": 4.5e-14, "with_the_methods'_highest_and_lowest_ionisation_energies": [4.4e-14, 5e-14]}, "kT = 10 eV": {"value": 2e-13, "with_the_methods'_highest_and_lowest_ionisation_energies": [2e-13, 2.1e-13]}}, "on_G₀W₀'s_levels": {"G₀W₀_levels_[binding_eV,kinetic_eV,electrons,make-up]": [[9.2, 20.6, 6, "50% Si 3p, 32% Zr 4d"], [10.3, 12.8, 2, "58% Si 3p, 23% Zr 5s"], [12.5, 14.2, 16, "57% H 1s, 39% Si 3p"], [17.5, 8.8, 8, "52% Si 3s, 42% H 1s"], [37.4, 41.1, 6, "98% Zr 4p"], [61.9, 27.9, 2, "96% Zr 4s", "DFT's"]], "BEB_cross_section_Å²": {"10 eV": 0.48, "12 eV": 2.06, "15 eV": 6.49, "20 eV": 13.2, "30 eV": 21.1, "50 eV": 25.2, "70 eV": 24.9, "100 eV": 22.9, "200 eV": 16.7, "500 eV": 9.21, "1000 eV": 5.44}, "its_peak": {"eV": 56, "Å²": 25.3}, "BEB_rate_coefficient_for_Maxwellian_electrons_m³_per_s": {"kT = 2 eV": 1.1e-15, "kT = 3 eV": 8.3e-15, "kT = 5 eV": 4.8e-14, "kT = 10 eV": 2.2e-13}, "agreement": "Its first level, at 9.21 eV, is 3% above ωB97M-V's vertical ionisation energy. Its peak is 7% above that on Hartree–Fock's levels, and its rate at kT = 3 eV is 4% above theirs."}, "in_ωB97M-V": {"dipole_moment_D": 0.05, "mean_polarisability_Å³": 28.3}, "atoms_in_ωB97X-D3(BJ)_Å": "Zr 0.000 0.000 0.000; Si -0.615 -2.577 0.576; H 0.373 -3.527 -0.021; H -1.963 -2.952 0.047; H -0.634 -2.826 2.050; Si -1.204 1.644 1.791; H -1.549 2.965 1.181; H -0.328 1.918 2.971; H -2.475 1.054 2.312; Si 2.692 0.318 0.096; H 3.333 -0.017 -1.212; H 3.313 -0.564 1.131; H 3.075 1.725 0.429; Si -0.883 0.569 -2.500; H -0.692 -0.590 -3.426; H -0.154 1.732 -3.092; H -2.339 0.908 -2.510", "run_times": ["ωB97X-D3(BJ) relaxations of a neutral species, with its vibrations, and its single points in four functionals and with spin–orbit coupling, and its ions at that structure, its Hartree–Fock orbitals and its dipole in small fields, in PySCF (17 atoms): 1,274 s on 8 vCPUs (AMD EPYC).", "ωB97X-D3(BJ) single points of a neutral and its cation, with the neutral's Hartree–Fock orbitals and G0W0 levels, in PySCF (17 atoms): 165 s on 8 vCPUs (AMD EPYC)."]}